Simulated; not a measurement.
{"formula": "Sr3LaZn4", "space_group": "P4/mmm", "property": "optical response and colour of a metal", "method": {"name": "r²SCAN", "program": "dft", "known_error": "In our tests on 21 metals, its reflectance near 633 nm missed the measured one by 4 percentage points in the median, but by 19 to 28 in copper, TiN and AuAl₂, and in an earlier test by 38 in VN."}, "notes": ["The spectrum is that of independent particles, without local fields or spin–orbit coupling. The free electrons' damping isn't calculated, but taken as 0.1 eV. The transitions between bands are smeared by 0.1 eV, and their lifetimes, which would smooth peaks and dips, are left out.", "A reflectance is a flat surface's at normal incidence, and the colour is that of its mirror reflection in daylight. They and ε are means over polarisations. The film is free-standing and has that mean ε, and the sunlight is AM1.5G. The sphere is far smaller than the wavelength, and a value for a range is a mean over photon energy.", "These are the figures of the magnetic order that is given, and can change much with that order. The plasma energy and colour can be far off if the moments are false. r²SCAN misplaces the f levels of La, so the transitions from or to them are unreliable.", "The lowest plasmon is taken as the first energy at which ε₁ rises through zero with an ε₂ under 2, or under 5 if that zero is sharp. The strongest peak of energy loss can lie far higher. Over 8 eV ε₁ often grazes zero, so the plasmon can be many eV wide, and another zero could have counted. Its energy hasn't been tested against measurement."], "caution": "The crystal's structure or ground state is in some doubt; see the notes after the results.", "values": {"unscreened_plasma_energy_of_free_electrons_eV": 3.79, "least_unscreened_plasma_energy_over_polarisations_eV": 2.63, "polarisation_of_plasmon_and_onset": "across c", "lowest_plasmon_eV": 9.74, "interband_onset_eV": null, "reflectance_percent": {"450 nm": 60, "550 nm": 63, "633 nm": 59, "650 nm": 60}, "permittivity_at_633_nm": {"ε1": -6.9, "ε2": 14}, "interband_ε2": {"0.5 eV": 86, "0.75 eV": 58, "1 eV": 30, "1.25 eV": 18, "1.5 eV": 15, "2 eV": 13, "3 eV": 5.1, "5 eV": 4.8}, "plasmonic_quality_−ε1/ε2_at_633_nm": 0.5, "colour_CIELAB": {"L*": 83, "a*": -3, "b*": 1, "C*": 3}, "sunlight_absorbed_by_an_opaque_piece_percent": 34, "daylight_through_a_10_nm_film_percent": 34, "width_of_hyperbolic_range_eV": 0.0, "absorption_of_a_small_sphere_in_water_um2_per_um3": {"400 to 700 nm": 31, "700 to 1350 nm": 6.5}, "mean_interband_ε2_from_800_to_2500_nm": 38}, "structure": {"cell": {"a": 3.848, "c": 15.394}, "sites": [["Sr", "1a", 0, 0, 0], ["Sr", "2g", 0, 0, 0.2534], ["La", "1b", 0, 0, 0.5], ["Zn", "2h", 0.5, 0.5, 0.1249], ["Zn", "2h", 0.5, 0.5, 0.3868]], "relaxed_in": "r²SCAN", "starting_structure": "a calculated one from the Alexandria database"}, "ground_state": {"method": "r²SCAN", "program": "dft", "energy_above_hull_meV_per_atom": 42, "magnetic_order": "ferromagnetic", "kind_of_order_is_decided_in_this_method": false}, "notes_on_the_results": {"notes": ["The free electrons' plasma energy is 3.79 eV (4.3 across c and 2.6 along c). The plasmon is given for light polarised across c, where the crystal conducts best. With the transitions between bands, the lowest plasmon lies at 9.74 eV, where that polarisation's ε₁ rises through zero and ε₂, with the free electrons' part, is 0.85.", "Up to 8 eV, the mean ε₂ of the transitions between bands has a local peak of 5.7 at 4.0 eV. For light polarised across c, the ε₂ of the transitions between bands is already over 1 at 0.3 eV, the lowest energy that is looked at, so no onset is given. A clear window, in which it stays under 1 just above the plasmon, is looked for only where the plasmon lies under 5 eV.", "At 633 nm, depending on the polarisation, it reflects 62% across c and 55% along c, a contrast of 7 points.", "Between 0.5 and 5 eV, a small sphere of it in water absorbs with its most prominent peak at 3.40 eV, where its cross-section for each volume is 78 μm² per μm³ and ε is −2.0 + 3.7i for the polarisation that absorbs most. By 5 eV that cross-section has risen further, to 105. The sphere's plasmon needs ε₁ near −3.5 and a small ε₂.", "From 3.67 eV to 4.01 eV, ε₁ is negative for one polarisation and positive for another, and that is the widest of several such stretches. But to count as hyperbolic it has to be larger in size than ε₂ in both, and no such range is 0.05 eV wide. Within that stretch it comes nearest at 3.84 eV, where ε is −1.2 + 5.0i across c and 0.74 + 5.1i along c.", "The remaining notes are on the crystal's structure and ground state.", "The magnetic order is undecided, since a rougher run with opposed spins, which are slight within the atomic spheres, ended near or below parallel spins and wasn't followed up. DFT often gives a metal weak moments that the real one lacks, so this one's may not be real."]}, "run_times": {"this_property": ["r²SCAN single point with independent-particle optics (8 atoms, 392 k-points, 138 bands, k·p interpolation between the k-points, spin-polarised): 3.3 min on 4 vCPUs (AMD EPYC)."]}}